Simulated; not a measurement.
{"formula": "Ba2Hf3O8", "space_group": "C2/m", "property": "electric field gradients and quadrupole couplings", "method": {"name": "r²SCAN", "program": "dft", "known_error": "In our tests on 74 crystals, 83 quadrupole couplings of various elements lay typically 10% from the measured ones, and within 25% four times in five, though small ones can be far off."}, "notes": ["The gradients are for atoms at rest. Vzz is the tensor's principal value of largest size. A coupling is the size of eQVzz/h, for the isotope's tabulated quadrupole moment Q (Stone, IAEA, INDC(NDS)-0833, 2021). A site's number counts its element's sites in the structure's order.", "Spin–orbit coupling is left out, which can move the gradients at and beside Hf. In our tests it moved some heavy elements' by next to nothing, and Bi's in Bi₂Se₃ by over half.", "The remaining notes are on the crystal's structure and ground state.", "The gap in r²SCAN is typically 20 to 30% too narrow, by our tests."], "caution": "Some of these results are doubtful; see the notes after them.", "values": {"sites": {"Ba": {"Vzz_1e21_V_per_m2": -14.1, "asymmetry": 0.33, "isotope": "137Ba", "quadrupole_coupling_size_MHz": 80.6, "highest_NQR_line_MHz": 41.0}, "Hf1": {"Vzz_1e21_V_per_m2": -26.0, "asymmetry": 0.74, "isotope": "177Hf", "quadrupole_coupling_size_MHz": 2119, "highest_NQR_line_MHz": 427}, "Hf2": {"Vzz_1e21_V_per_m2": 25.8, "asymmetry": 0.35, "isotope": "177Hf", "quadrupole_coupling_size_MHz": 2101, "highest_NQR_line_MHz": 445}, "O1": {"Vzz_1e21_V_per_m2": 2.45, "asymmetry": 0.81, "Vzz_axis": "along b", "isotope": "17O", "quadrupole_coupling_size_MHz": 1.52, "highest_NQR_line_MHz": 0.413}, "O2": {"Vzz_1e21_V_per_m2": 1.25, "asymmetry": 0.49, "Vzz_axis": "along b", "isotope": "17O", "quadrupole_coupling_size_MHz": 0.775, "highest_NQR_line_MHz": 0.223}, "O3": {"Vzz_1e21_V_per_m2": -2.0, "asymmetry": 0.2, "Vzz_axis": "at 88° to its shortest bond (to Hf)", "isotope": "17O", "quadrupole_coupling_size_MHz": 1.24, "highest_NQR_line_MHz": 0.368}}}, "structure": {"cell": {"a": 12.556, "b": 6.561, "c": 5.521, "beta": 110.33}, "sites": [["Ba", "4i", 0.2811, 0, 0.8343], ["Hf", "2a", 0, 0, 0], ["Hf", "4h", 0, 0.2616, 0.5], ["O", "4i", 0.0907, 0, 0.402], ["O", "4i", 0.3995, 0, 0.5268], ["O", "8j", 0.0947, 0.2153, 0.8855]], "relaxed_in": "r²SCAN", "starting_structure": "a calculated one from the Alexandria database"}, "ground_state": {"method": "r²SCAN", "program": "dft", "energy_above_hull_meV_per_atom": 104, "magnetic_order": "none"}, "notes_on_the_results": {"notes": ["By Löwdin's projections, O1's p orbital along the axis of Vzz holds 1.65 electrons, and the two across it 1.69 each on average; O2's p orbital along the axis of Vzz holds 1.64 electrons, and the two across it 1.67 each on average; O3's p orbital along the axis of Vzz holds 1.69 electrons, and the two across it 1.66 each on average. These counts move charge from anions to cations, so they compare only between sites with like neighbours, and to about 0.03 electron. In our tests an imbalance of under 0.2 electron followed the gradient poorly.", "Where the asymmetry is near 1, Vzz's sign and axis say little."]}, "run_times": {"this_property": ["r²SCAN single point with electric field gradients (13 atoms, 192 k-points): 22 s on 4 vCPUs (AMD EPYC).", "r²SCAN single point (13 atoms, 192 k-points): 35 s on 4 vCPUs (AMD EPYC).", "Together these used 3.8 vCPU-minutes."]}}